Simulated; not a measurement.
{"formula": "AgCNH2S2", "space_group": "I-42d", "property": "Seebeck coefficient against doping and temperature", "of": {"carriers": "holes"}, "method": {"name": "Boltzmann equation at a constant relaxation time, on HSE06's bands with spin–orbit coupling, as our own script fitted them to its levels and r²SCAN's", "program": "The DFT code and BoltzTraP2 26.3.1", "known_error": "In our only tests with gaps over 1 eV in r²SCAN, on three oxides and TiCoSb, whose gaps reach 2.2 eV, it fell short of all 14 measured coefficients, typically by a third."}, "notes": ["BoltzTraP2 interpolated the bands from 111 k-points that symmetry leaves distinct, and misses further points near the edges by about 4 meV.", "Each mass is that of one parabolic band with as many holes and the same conductivity or Seebeck coefficient.", "The values without an axis are for grains of all orientations side by side.", "While one sign of carrier conducts, the coefficient depends on how the relaxation time changes with energy, and not on its length. The second set of values has scattering in proportion to the density of states, which in doped crystals missed measurements by more, nearly always falling short, and sometimes had the wrong sign.", "Doping only moves the Fermi level in the static crystal's bands, which is crude at 10²¹ per cm³. Phonon drag and polarons are left out, and whether the crystal can be so doped or so heated isn't calculated.", "The remaining notes are on the crystal's structure and ground state.", "r²SCAN puts Cu's and Ag's filled d levels too high, so such a compound's gap is typically 0.6 to 1.1 eV too narrow, and can close."], "caution": "Some of these results are doubtful; see the notes after them.", "structure": {"cell": {"a": 8.057, "c": 12.046}, "sites": [["Ag", "8c", 0, 0, 0.151], ["C", "8d", 0.369, 0.25, 0.125], ["N", "8d", 0.5327, 0.25, 0.125], ["H", "16e", 0.0975, 0.6558, 0.589], ["S", "16e", 0.1006, 0.734, 0.9509]], "relaxed_in": "r²SCAN", "starting_structure": "a calculated one from the Materials Project"}, "values": {"net_doping_per_cm3": [1e+18, 1e+19, 1e+20, 1e+21], "seebeck_coefficient_microvolt_per_K": {"300 K": [710, 512, 317, 136], "600 K": [780, 581, 383, 186], "900 K": [808, 610, 412, 212]}, "seebeck_coefficient_with_scattering_by_density_of_states_microvolt_per_K": {"300 K": [637, 440, 251, 106], "600 K": [743, 545, 348, 163], "900 K": [790, 592, 394, 201]}, "seebeck_coefficient_by_axis_microvolt_per_K": {"a": {"300 K": [706, 508, 313, 135], "600 K": [780, 582, 384, 189], "900 K": [810, 612, 414, 215]}, "c": {"300 K": [718, 520, 324, 138], "600 K": [778, 580, 381, 182], "900 K": [805, 606, 408, 208]}}, "conductivity_over_relaxation_time_1e18_per_ohm_m_s": {"300 K": [0.01, 0.1, 1.0, 9.6], "600 K": [0.0088, 0.088, 0.87, 8.3], "900 K": [0.0074, 0.074, 0.74, 7.0]}, "conductivity_over_relaxation_time_by_axis_1e18_per_ohm_m_s": {"a": {"300 K": [0.01, 0.1, 1.0, 9.4], "600 K": [0.0087, 0.087, 0.87, 8.2], "900 K": [0.0074, 0.074, 0.74, 7.0]}, "c": {"300 K": [0.01, 0.1, 1.0, 10], "600 K": [0.009, 0.09, 0.89, 8.4], "900 K": [0.0074, 0.074, 0.74, 7.0]}}, "fermi_level_below_the_valence_band_top_eV": {"300 K": [-0.14, -0.08, -0.02, 0.06], "600 K": [-0.35, -0.23, -0.11, 0.02], "900 K": [-0.57, -0.4, -0.22, -0.02]}, "conductivity_mass_in_electron_masses": {"300 K": [2.7, 2.7, 2.7, 2.9], "600 K": [3.2, 3.2, 3.2, 3.4], "900 K": [3.8, 3.8, 3.8, 4.0]}, "seebeck_mass_in_electron_masses": {"300 K": [5.4, 5.4, 5.4, 5.3], "600 K": [4.6, 4.6, 4.6, 4.3], "900 K": [3.8, 3.8, 3.8, 3.6]}, "highest_power_factor_over_relaxation_time_1e10_W_per_m_K2_s": {"300 K": 18, "600 K": 29, "900 K": 31}, "doping_at_that_power_factor_per_cm3": {"300 K": 8e+20, "600 K": 1e+21, "900 K": 1e+21}, "seebeck_coefficient_at_that_power_factor_microvolt_per_K": {"300 K": 156, "600 K": 186, "900 K": 212}, "gap_of_these_bands_eV": 2.94}, "ground_state": {"method": "r²SCAN", "program": "dft", "energy_above_hull_meV_per_atom": 76, "magnetic_order": "none"}, "notes_on_the_results": {"notes": ["The bands are r²SCAN's, corrected by a fit to HSE06's own levels at 34 k-points. Near the edges the fit misses a point that is left out of it by about 6 meV, on average.", "The bands have a gap of 2.94 eV, against a gap of 2.16 eV in r²SCAN with spin–orbit coupling.", "Within 0.3 eV of their top, the valence bands have maxima at a point near k = (0.08, 0.08, 0) (one valley), at a point near k = (0.13, 0, 0) (4 valleys, in one spin–orbit branch, 0.03 eV lower) and at Γ (one valley, shared by 3 bands of one spin, 0.05 eV lower). Here k is in the reciprocal axes of the conventional cell. Valleys with a barrier of under 15 meV between them count as one. Where the coupling parts the spins, a valley that is named for a point may lie beside it.", "The highest power factor is sought among the dopings of 10¹⁷ to 10²¹ per cm³ that give the coefficient the carriers' own sign, and leave the Fermi level within 0.5 eV of the gap. At 600 and 900 K it is still rising at one of those limits."]}, "run_times": {"this_property": ["r²SCAN+SOC single point with band energies, 6 runs (28 atoms, 3×3×3 k-mesh): from 18 s (bands at 4 k-points) to 2.2 min (bands at 85 k-points) on 16 vCPUs (Intel Xeon), summing to 5.1 min.", "Gaussian-process model of a hybrid's correction to the bands, 3 runs: 2 to 3 s each on 4 vCPUs (AMD EPYC), summing to 7 s.", "HSE06+SOC single point with band energies, 2 runs (28 atoms, 2×2×2 k-mesh, light settings): 84 s (bands at 12 k-points) and 5.0 min (bands at 18 k-points) on 32 vCPUs.", "BoltzTraP2, band interpolation and Boltzmann transport (28 atoms, 26 bands, 111 irreducible k-points): 7 s on 4 vCPUs (AMD EPYC).", "BoltzTraP2, band interpolation and search for valleys (28 atoms, 26 bands, 111 irreducible k-points): 3 s on 4 vCPUs (AMD EPYC).", "Together these used 4.8 vCPU-hours."]}}